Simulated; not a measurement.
{"formula": "Bi3O4F", "space_group": "R-3m", "property": "refractive index and optical absorption", "method": {"name": "r²SCAN by independent particles, moved to HSE06's gap, without excitons, local fields, phonons or spin–orbit coupling", "program": "dft", "known_error": "In our tests on 54 crystals with direct gaps over 1.2 eV, it missed the refractive index measured below the gap by 3% on average, while Abbe numbers were about a quarter too high, and absorption near the edge was often only half the measured."}, "notes": ["If p, d or f levels of Bi form a band edge, spin–orbit coupling mixes them, which can brighten a weak or forbidden transition, though not one that parity forbids, and can shrink the spread between polarisations.", "The onsets share the error of HSE06's gap. In our tests on 56 compounds of Tl, Pb or Bi, HSE06 without spin–orbit coupling missed the measured gap by 0.5 eV on average, and was usually too wide.", "Coordinates of k are in the reciprocal axes of the conventional cell.", "The remaining notes are on the crystal's structure and ground state.", "With spin–orbit coupling a gap in r²SCAN is usually too narrow, so it needn't be nearer the real one than the gap without."], "caution": "Some of these results are doubtful; see the notes after them.", "structure": {"cell": {"a": 3.927, "c": 28.247}, "sites": [["Bi", "3a", 0, 0, 0], ["Bi", "6c", 0, 0, 0.2249], ["O", "6c", 0, 0, 0.0931], ["O", "6c", 0, 0, 0.3], ["F", "3b", 0, 0, 0.5]], "relaxed_in": "r²SCAN", "starting_structure": "a calculated one from the Alexandria database"}, "values": {"refractive_index_at_long_wavelengths": 2.32, "electronic_permittivity": 5.4, "refractive_index_at_589_nm": 2.42, "refractive_index_at_589_nm_by_polarisation": {"across c": 2.44, "along c": 2.38}, "birefringence_at_long_wavelengths": 0.052, "birefringence_at_589_nm": 0.057, "abbe_number": 19, "onset_of_direct_absorption_at_1_per_μm_eV": 3.47, "onset_above_band_gap_eV": 0.12, "onset_of_direct_absorption_at_10_per_μm_eV": 4.15, "direct_absorption_at_589_nm_per_μm": 0, "efficiency_of_an_ideal_solar_cell_0.5_μm_thick_by_direct_absorption_percent": 1.2}, "ground_state": {"method": "r²SCAN", "program": "dft", "energy_above_hull_meV_per_atom": 32, "magnetic_order": "none"}, "notes_on_the_results": {"notes": ["Every transition is moved up by 0.64 eV, which makes the least direct gap 3.36 eV, as in HSE06. That is also its band gap, to within 0.02 eV.", "The transition across r²SCAN's least direct gap, at the zone-boundary point k = (0.5, 0, 0.5), is weak: its Kane energy 2|p|²/m is 0.26 eV, as a mean over polarisations (0.03 across c and 0.72 along c). The first transition at that point whose mean Kane energy is 1 eV or more lies 1.35 eV higher.", "Some polarisation reaches 1 per μm at 3.37 eV, and at 4.02 eV all of them do, a spread of 0.66 eV. By axis, it is first reached at 4.02 eV across c and 3.37 eV along c.", "Up to 10 eV, the mean ε₂, smoothed by 0.1 eV, has peaks of 6.9 at 6.0 eV, 8.0 at 7.0 eV and 8.8 at 8.3 eV.", "Spin–orbit coupling, which is left out, narrows the least direct gap by 0.21 eV, and may move the onsets by as much.", "The remaining notes are on the crystal's structure and ground state.", "Another structure of this formula, one from the Materials Project in space group P2/c, lies 18 meV per atom below the crystal.", "Without spin–orbit coupling, a wide gap in r²SCAN of an oxide of Bi is typically within about 10% of the measured edge of absorption."]}, "run_times": {"this_property": ["HSE06 single point with band energies (8 atoms, 100 k-points, bands at 2 k-points): 17 s on 16 vCPUs (AMD EPYC).", "r²SCAN single point with independent-particle optics (8 atoms, 144 k-points, 65 bands, k·p interpolation between the k-points): 22 s on 4 vCPUs (AMD EPYC).", "r²SCAN single point with independent-particle optics (8 atoms, 144 k-points, 1 k-point for the optics, 14 empty bands): 7 s on 4 vCPUs (AMD EPYC).", "Together these used 6.5 vCPU-minutes."]}}